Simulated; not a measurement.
{"formula": "Y2Ge2O7", "space_group": "Fd-3m", "property": "electronic permittivity and Born charges", "method": {"name": "HSE06 perturbation theory, with the ions held, on the structure from r²SCAN", "program": "dft", "known_error": "In our tests of HSE06 on 19 crystals without moments, the electronic permittivity was typically 2% from the measured one, and at worst 35% too low."}, "notes": ["The indices and the reflectance, at normal incidence, hold well below the gap and above the vibrations, and the polarisability is by Clausius and Mossotti's relation.", "Tensors have x along a and y in the plane of a and b, and a Born tensor is that of the atom at its site's listed position, with a row for each direction of the field. An element's sites are numbered in the structure's order.", "The structure's stability wasn't tested in HSE06.", "The remaining notes are on the crystal's structure and ground state.", "The gap in r²SCAN is typically 20 to 30% too narrow, by our tests."], "structure": {"origin_choice": 2, "cell": {"a": 9.915}, "sites": [["Y", "16c", 0, 0, 0], ["Ge", "16d", 0.5, 0.5, 0.5], ["O", "8a", 0.125, 0.125, 0.125], ["O", "48f", 0.4236, 0.125, 0.125]], "relaxed_in": "r²SCAN", "starting_structure": "a calculated one from the Materials Project"}, "values": {"electronic_permittivity": 3.9, "refractive_index": 1.97, "principal_refractive_indices": [1.975, 1.975, 1.975], "birefringence": 0.0, "reflectance_below_the_gap": 0.107, "electronic_polarisability_Å3_per_formula_unit": 14.3, "electronic_permittivity_tensor": [[3.9, 0, 0], [0, 3.9, 0], [0, 0, 3.9]], "born_charges_e": [{"site": "Y", "mean": 3.83, "tensor": [[3.83, 0.11, 0.11], [0.11, 3.83, 0.11], [0.11, 0.11, 3.83]]}, {"site": "Ge", "mean": 4.26, "tensor": [[4.26, -0.15, -0.15], [-0.15, 4.26, -0.15], [-0.15, -0.15, 4.26]]}, {"site": "O1", "mean": -2.6}, {"site": "O2", "mean": -2.26, "tensor": [[-2.13, 0, 0], [0, -2.33, -0.41], [0, -0.41, -2.33]]}]}, "measured": ["Measured on Y2Ge2O7 (P41212): refractive index 1.84."], "ground_state": {"method": "r²SCAN", "program": "dft", "energy_above_hull_meV_per_atom": 0, "magnetic_order": "none"}, "run_times": {"this_property": ["HSE06 single point (22 atoms, 2×2×2 k-mesh): 9 s on 16 vCPUs (AMD EPYC).", "HSE06 DFPT permittivity and Born charges with their ground state (22 atoms, 2×2×2 k-mesh, 4×4×4 k-mesh for the field's response in a reduced basis, 2×2×2 k-mesh for the exact exchange in that response): 13 min on 16 vCPUs (AMD EPYC).", "Together these used 3.4 vCPU-hours."]}}